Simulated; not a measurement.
{"formula": "Gd2Mo4O15", "space_group": "P-1", "property": "Bader charges", "method": {"name": "r²SCAN, with Bader's analysis of the density", "program": "our DFT code", "known_error": "In our tests on over 100 crystals, our DFT code's and VASP's mean charges of an element differed by 0.01 e in the median, and by about 0.3 e at most, in perchlorates, where our DFT code's match a calculation with all the electrons."}, "notes": ["Sites are numbered by element in the order of the structure's list, and are given only where an element's atoms differ by 0.05 e or more.", "A Bader charge is not an oxidation state: in a salt it's usually smaller, and in an alloy it also counts how the atoms share the space.", "Our own script averages the atoms' charges, and gives any maximum of the density on a bond between two like atoms of a non-metal or metalloid to those atoms.", "The remaining notes are on the crystal's structure and ground state.", "The gap in r²SCAN is typically 20 to 30% too narrow, by our tests.", "r²SCAN can choose the wrong magnetic order, or give one to a crystal that really has none."], "caution": "The crystal's structure or ground state is in some doubt; see the notes after the results.", "values": {"mean_charges_e": {"Gd": 2.3, "Mo": 2.79, "O": -1.05}, "charges_of_unlike_sites_e": {"Mo1": 2.75, "Mo2": 2.75, "Mo3": 2.88, "Mo4": 2.76, "Mo5": 2.77, "Mo6": 2.79, "O1": -1.03, "O2": -1.08, "O3": -1.13, "O4": -1.06, "O5": -0.92, "O6": -1.06, "O7": -0.92, "O8": -1.04, "O9": -1.08, "O10": -1.03, "O11": -1.05, "O12": -1.05, "O13": -1.05, "O14": -1.06, "O15": -0.99, "O16": -1.05, "O17": -1.01, "O18": -1.02, "O19": -1.12, "O20": -1.15, "O21": -1.04, "O22": -1.13, "O23": -1.08}, "mean_basin_volumes_Å3": {"Gd": 14.3, "Mo": 10.5, "O": 16.1}}, "structure": {"cell": {"a": 9.344, "b": 10.924, "c": 11.472, "alpha": 104.42, "beta": 109.26, "gamma": 108.98}, "sites": [["Gd", "2i", 0.2142, 0.5561, 0.5894], ["Gd", "2i", 0.2355, 0.7239, 0.1754], ["Gd", "2i", 0.3358, 0.1598, 0.7981], ["Mo", "2i", 0.0664, 0.3687, 0.2023], ["Mo", "2i", 0.0859, 0.8115, 0.4473], ["Mo", "2i", 0.0885, 0.032, 0.1818], ["Mo", "2i", 0.2666, 0.4823, 0.9188], ["Mo", "2i", 0.4153, 0.2771, 0.5187], ["Mo", "2i", 0.4765, 0.0654, 0.1337], ["O", "1a", 0, 0, 0], ["O", "2i", 0.0301, 0.4349, 0.3419], ["O", "2i", 0.0339, 0.6594, 0.4881], ["O", "2i", 0.0529, 0.4204, 0.8865], ["O", "2i", 0.0954, 0.0049, 0.8013], ["O", "2i", 0.1034, 0.1993, 0.666], ["O", "2i", 0.1085, 0.8783, 0.1671], ["O", "2i", 0.1199, 0.7132, 0.9491], ["O", "2i", 0.1485, 0.2452, 0.2251], ["O", "2i", 0.1892, 0.9655, 0.5939], ["O", "2i", 0.2197, 0.51, 0.1984], ["O", "2i", 0.2271, 0.8078, 0.3774], ["O", "2i", 0.2453, 0.1178, 0.3807], ["O", "2i", 0.2896, 0.5169, 0.7825], ["O", "2i", 0.3259, 0.1103, 0.1653], ["O", "2i", 0.3344, 0.3545, 0.9448], ["O", "2i", 0.3324, 0.786, 0.7524], ["O", "2i", 0.3409, 0.4035, 0.5474], ["O", "2i", 0.3836, 0.6447, 0.0655], ["O", "2i", 0.4156, 0.0596, 0.9602], ["O", "2i", 0.4159, 0.6649, 0.5213], ["O", "2i", 0.4535, 0.9268, 0.198], ["O", "2i", 0.4739, 0.2353, 0.6619]], "relaxed_in": "r²SCAN", "starting_structure": "a measured one from the Crystallography Open Database"}, "ground_state": {"method": "r²SCAN", "program": "our DFT code", "energy_above_hull_meV_per_atom": 0, "magnetic_order": "antiferromagnetic", "kind_of_order_is_decided_in_this_method": false}, "notes_on_the_results": {"notes": ["The basins leave out 2% of the cell, where the density is under 0.001 electrons per bohr³.", "The remaining notes are on the crystal's structure and ground state.", "The magnetic order is undecided, since the lowest states are too close to rank with confidence."]}, "run_times": {"this_property": ["Our DFT code, r²SCAN single point with Bader charges (63 atoms, 48 k-points, spin-polarised): 11 min on 16 vCPUs (AMD EPYC)."]}}